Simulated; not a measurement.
{"formula": "SnB2O3F2", "space_group": "P31m", "property": "point defect", "of": {"defect": "interstitial F"}, "method": {"name": "HSE06 supercell at one k-point, with the atoms held where r²SCAN+rVV10 left them after a search in PBEsol, and corrected for its size", "program": "VASP 6.6.1, with our DFT code for the band gap and the permittivities, and pydefect 0.10.1 for the correction"}, "notes": ["Charges from +1 to −1 were calculated, in a supercell of 96 atoms whose images lie 10.1 Å apart. There, at one mean-value k-point, away from Γ, VASP relaxed nine defect structures with PBEsol, and then, with r²SCAN+rVV10, the best at each charge that the defect held. A relaxation stops, often at its first step in the second functional, once it is predicted to gain under 4 meV more in the first or 8 meV in the second, and that gain is counted. One that runs out of steps may have up to 50 meV left. The size correction (after Kumagai and Oba) uses a static permittivity of 8.9 to 12.7 by axis.", "Only its likeliest places were calculated, so a lower one may have been missed. Only the nearest neighbours are listed, so longer bonds may be left out.", "The remaining notes are on the crystal's structure and ground state.", "The gap in r²SCAN+rVV10 is typically 20 to 30% too narrow, by our tests."], "caution": "Some of these results are doubtful; see the notes after them.", "values": {"host_band_gap_eV": 5.8, "stable_charges": [1, -1], "transition_levels": [{"charges": "+1/-1", "above_valence_band_eV": 2.03, "below_conduction_band_eV": 3.77}]}, "structure": {"cell": {"a": 4.497, "c": 4.67}, "sites": [["Sn", "1a", 0, 0, 0], ["B", "2b", "1/3", "2/3", 0.4104], ["O", "3c", 0.3924, 0, 0.3059], ["F", "2b", "1/3", "2/3", 0.7148]], "relaxed_in": "r²SCAN+rVV10", "starting_structure": "a calculated one from the Open Quantum Materials Database"}, "ground_state": {"method": "r²SCAN+rVV10", "program": "our DFT code", "energy_above_hull_meV_per_atom": 0, "magnetic_order": "none"}, "notes_on_the_results": {"notes": ["VASP then ran HSE06 on three of the defect's structures and on the perfect cell, with the atoms held. Those are the states that were stable in r²SCAN or might become so, and the hybrid hasn't tested any other charge. The valence-band top is the perfect cell's highest level, moved by r²SCAN's step from its k-point to the true top, and the gap of 5.8 eV is HSE06's by our DFT code. These values leave out spin–orbit coupling, which narrows the ground state's gap by 0.05 eV.", "As the Fermi level rises through the gap, the defect's charge goes from +1 to −1. (+1/−1) lies 2.03 eV above the valence-band top and 3.77 eV below the conduction-band bottom. It takes more than one electron at once (negative U), and there the charge 0 lies 0.23 eV higher.", "Counting from the valence-band top, the study from r²SCAN+rVV10's energies, in the same gap, has (+1/−1) at 2.00 eV.", "At a charge of −1, it has 2 Sn at 2.19 to 2.23 Å and 3 O at 2.35 Å. At a charge of +1, it has 1 Sn at 1.85 Å.", "HSE06 often makes so wide a gap too narrow, by a few tenths of an eV or, in the widest, by over 2 eV, so levels may lie further from one edge or both than is given, and one just inside the true gap may be missed."], "on_the_method": {"known_error": "This sort of defect wasn't checked systematically, but donors' levels deeper than 0.1 eV were 0.3 eV from measured ones on average, and anion vacancies' 0.5 eV."}}, "run_times": {"this_property": ["Our DFT code, r²SCAN single point (8 atoms, 5×5×5 k-mesh): 3 s on 4 vCPUs (Intel Xeon 6975P-C).", "Our DFT code, r²SCAN single point (8 atoms, 648 k-points): 11 s on 4 vCPUs (Intel Xeon).", "Our DFT code, r²SCAN single point with band energies, 3 runs (8 atoms): from 6 s (5×5×5 k-mesh, bands at 24 k-points) to 11 s (5×5×5 k-mesh, bands at 108 k-points) on 4 vCPUs (Intel Xeon), summing to 24 s.", "Our DFT code, HSE06 single point with band energies (8 atoms, 81 k-points, bands at 3 k-points): 16 s on 16 vCPUs (Intel Xeon).", "Our DFT code, r²SCAN DFPT Γ-point phonons, permittivity and Born charges with their ground state (8 atoms, 5×5×5 k-mesh, further k-points of its own for the field's response): 33 s on 4 vCPUs (Intel Xeon).", "pydefect, finite-size charge corrections, 13 runs: 2 to 3 s each on 4 vCPUs, summing to 34 s.", "Its runs, timed or not, include those on the perfect crystal, and the semilocal search for the defect's structures."]}}